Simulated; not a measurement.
{"formula": "Nb2Se9", "space_group": "P-1", "property": "band gap", "method": {"name": "HSE06, without phonons or spin–orbit coupling, but for the values that name the coupling", "program": "dft", "known_error": "In our tests on 150 semiconductors to which it gave 1 to 4 eV, HSE06 missed the measured gap by 0.3 eV on average, and was up to about 1 eV too narrow in ionic ones."}, "notes": ["HSE06's band edges were sought on its k-mesh, at points where the ground state's bands lie at or near their edges, and where its own levels pointed to a narrower gap. So a place that symmetry doesn't fix is usually taken from those bands, and is only rough.", "Coordinates of k are in the reciprocal axes of the conventional cell."], "values": {"band_gap_eV": 1.48, "gap_type": "indirect", "valence_top_at": "zone-boundary point k = (0, 0.5, −0.5)", "conduction_bottom_at": "near k = (0.4, −0.54, 0.38)", "least_direct_gap_eV": 1.52, "least_direct_gap_at": "near k = (0.38, 0.42, −0.51)", "band_gap_with_spin_orbit_eV": 1.48}, "structure": {"cell": {"a": 8.212, "b": 8.351, "c": 8.464, "alpha": 98.82, "beta": 94.64, "gamma": 91.97}, "sites": [["Nb", "2i", 0.0838, 0.1375, 0.1023], ["Nb", "2i", 0.411, 0.4022, 0.3626], ["Se", "2i", 0.0514, 0.5936, 0.7794], ["Se", "2i", 0.0756, 0.8405, 0.1748], ["Se", "2i", 0.1088, 0.2879, 0.4146], ["Se", "2i", 0.1668, 0.0257, 0.8105], ["Se", "2i", 0.2306, 0.4264, 0.0884], ["Se", "2i", 0.3111, 0.6824, 0.5044], ["Se", "2i", 0.4046, 0.0953, 0.1914], ["Se", "2i", 0.4643, 0.304, 0.6446], ["Se", "2i", 0.4732, 0.6891, 0.9169]], "relaxed_in": "r²SCAN+rVV10", "starting_structure": "a calculated one from the Materials Project"}, "ground_state": {"method": "r²SCAN+rVV10", "program": "dft", "energy_above_hull_meV_per_atom": 0, "band_gap_eV": 0.9, "magnetic_order": "none"}, "notes_on_the_results": {"notes": ["Spin–orbit coupling doesn't change the gap in r²SCAN on this structure, and so is taken not to change HSE06's."]}, "run_times": {"this_property": ["HSE06 single point with band energies (22 atoms, 24 k-points, bands at 3 k-points): 4.7 min on 32 vCPUs (AMD EPYC).", "r²SCAN single point, 2 runs (22 atoms): 15 s (3×3×3 k-mesh) and 24 s (80 k-points) on 16 vCPUs.", "r²SCAN single point with band energies, 3 runs (22 atoms, 48 k-points): from 30 s (bands at 30 k-points) to 67 s (bands at 151 k-points) on 16 vCPUs (AMD EPYC), summing to 2.2 min.", "r²SCAN+SOC single point with band energies (22 atoms, 36 k-points, with a search for the band edges): 68 min on 16 vCPUs (AMD EPYC).", "Together these used 21 vCPU-hours.", "Of these, the runs added for a study of the band edges with spin–orbit coupling used 19 vCPU-hours."]}}